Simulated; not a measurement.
{"title": "Selective deposition: a molecule's loss from a full layer of benzaldehyde on bare Ru(0001), by H₂ [hydrogen]", "notation": "A star marks what is bound to the surface. Where an atom or a bond is called the face's, it may be the layer's.", "scope": "Only a few sorts of loss were searched, and “the by-product” is whatever leaves the layer. The co-reactant has to react within the layer. Any that splits elsewhere on the metal and diffuses in is left out. No other isomer of what leaves was searched.", "series": [{"series": "Selective deposition: a molecule's loss from a layer of benzaldehyde on each surface, by H₂ [hydrogen]", "what_changes": "the surface"}, {"series": "Selective deposition: a molecule's loss from a layer of each inhibitor on bare Ru(0001), by H₂ [hydrogen]", "what_changes": "the inhibitor"}, {"series": "Selective deposition: a molecule's loss from a layer of benzaldehyde on bare Ru(0001), by each co-reactant", "what_changes": "the co-reactant"}], "method": {"slab": "The slab was cut from the bulk crystal, with 4 atomic layers. The lowest 2 are held at the bulk's places. Its pattern was then repeated in a wider cell. It carries a layer of C₇H₅O from benzaldehyde, held by C–Ru and O–Ru bonds (benzaldehyde → C₇H₅O* + ½ H₂), with 4 in the cell, or 2.5 per nm². Learned potentials proposed that packing, and it's full by our own criterion. For each sort of loss up to three molecules were tried, from the half that the potential finds better held (or the nearest pairs, for a disulfide), and the easiest is given. A weaker one may go sooner, and the last ones later. For this record DFT relaxed all but the 50 held atoms of the slab's 152 (Ru₁₀₀C₂₈H₂₀O₄), in a periodic cell of 13.49 by 13.49 Å at 120° (1.57 nm²) that is 27.5 Å high.", "dft": "Plane-wave PAW DFT, with a cutoff of 540 eV (around which the plane waves fade out), a 2×2 mesh of k-points shifted from Γ by 0.5 and 0.5 of a step, Gaussian smearing of 0.2 eV and a dipole correction. Each gas is one molecule in a box, at the same cutoff. Structures were converged on r²SCAN+rVV10's own forces, to 0.03 eV/Å unless a doubt says otherwise, by our optimiser, in which a learned potential only chooses the next point. Each energy is then a single point with a search for lower electronic states, magnetic ones included. The values in optB88-vdW, rev-vdW-DF2 and RPBE are such single points on r²SCAN+rVV10's structures, and not those methods' own minima or saddles. RPBE has no dispersion term, so can put a state that dispersion binds, as it does a large adsorbed molecule, far too high.", "search_for_poses": "The bound state is the lowest unreacted one that the searches for reactions met, so only places near the reacting sites were tried.", "search_for_reactions": "The sorts of reaction were chosen by rule, from the molecule's groups and the face's sites. Each was searched with the potential PET-MAD (PET-MAD-S 1.6, learned from r²SCAN without spin), with D3(BJ) added, from many docked starts at a few sites of each kind, by climbing from half-made bonds and by driving them. DFT followed the likeliest paths of the likeliest sorts, going by their tops and by how firmly their products are held. A product is its own path's, and a lower one may lie at another site. A saddle has a negative curvature in DFT, and was followed down on both sides. No barrier was searched for between the gas, the bound state and a path's own start. A lower path, or another reaction altogether, may exist.", "warnings": "The optimiser's points go through the program's interface for dynamics, which can warn of a trajectory's energy whenever the search jumps to an unrelated structure. A real change of electronic state at a given structure shows against its single point, and is then listed as a doubt.", "states": "All of these are r²SCAN+rVV10's, unless a key names another method. An atom's number is its place in the cell, and a bonded neighbour is any atom within about 1.3 times the sum of the covalent radii, which at a saddle can be a mere contact. Energies count from the surface before the step, with any arriving gas far away. An imaginary wavenumber is from DFT's curvature along a direction that the optimiser's model gave, so its size is a lower limit. Where a molecule has no bound empty level, its LUMO is a state of its box. A d band's centre is taken from 10 eV below the Fermi level to 5 eV above. The dipole is the whole cell's, and is positive where its positive end is on top. Lists of vibrations hold the other atoms still, and so can give a smaller imaginary one. Positions are those of the molecule and the atoms that hold it, with the vacuum along +z."}, "known_errors": ["This method's transition states missed our check against measurements: r²SCAN+rVV10 put 18 of 19, mostly of small molecules on silicon and metals, lower against the gas than experiments do, and was off by 0.38 eV on average (76% of their mean size, or 3.7 decades in a rate at 250 °C), and rev-vdW-DF2 by 0.30 eV (59%). A second check judged r²SCAN+rVV10's mean errors by pass marks that we fixed beforehand. Its measurements are mostly of small molecules, and its desorptions mostly of weakly bound ones, near 200 K. The 55 free-energy barriers to desorption from metals were 22% off, mostly too high, which passes, but is no better than guessing one value for all (rev-vdW-DF2 was 30% off, mostly too low, and misses). Without Au and Ag r²SCAN+rVV10's error is 32%, which would miss. The 31 on bare oxides and graphite were 18% off, which passes (rev-vdW-DF2 was 29% off, and misses). The 20 prefactors of desorption were 1.5 decades off, mostly too high, which only just passes, but is no better than guessing one value for all. The 16 free-energy barriers to a first reaction on metals were 26% off, mostly too low, which misses (rev-vdW-DF2 was 26% off, mostly too low, and misses). The 14 free-energy barriers to a layer's decomposition on metals were 51% off, mostly too high, which misses, and is no better than guessing one value for all (rev-vdW-DF2 was 50% off, and misses). The worst was four times too high, in a perfect layer that left its fragments no free site, and 3 more layers gave no value. The 10 chances that a precursor reacts at a collision were 4.2 decades off, too high in 8, which misses, and is no better than guessing one value for all (rev-vdW-DF2 was 4.0 decades off, too high in 8, and misses). About half of those references are our estimates from the dose that saturates a face, whereas the calculation is for its best site. The 12 chances that H₂ or CH₄ reacts at a collision with a metal were 1.6 decades off, too high in 12, which passes (rev-vdW-DF2 was 1.0 decades off, too high in 10, and passes). The 43 full layers' densities were 27% off, which misses. On metals the outcome was right for 42 of 43 molecules that react on heating, and 18 of 27 that leave whole, which misses. Another 5 of its slowest cases hadn't ended. No rate was checked for a precursor of Mo, Ru or Hf, on a native oxide, or for any precursor on a layer.", "Outside the rates, energies are electronic ones, extrapolated to no smearing, with no zero-point, thermal or entropy terms and no spin–orbit coupling. They hold for this slab and coverage, and the slab's size wasn't varied for this case.", "The layer is one small, perfect patch, and its neighbours' rearranging adds noise to every energy. A molecule beside a gap, a step or an earlier loss may go much sooner. One that has made further bonds to the face or to its neighbours, which this layer leaves out, may go much later.", "These are calculated steps on ideal slabs, and no forecast of whether or where a film grows, even where the methods agree. A rule that we built on such steps called 22 of 50 published cases of selective deposition rightly (44%), where always saying “no selectivity” gets 25."], "doubts": ["Some of these results are doubtful; see the notes after them."], "binding": {"value": {"quantity": "adsorption energy, which is negative where it binds. With its sign turned it's the barrier to desorption, if none lies in the way of adsorption"}, "held_by": "2 bonds between its H and the face's Ru", "shortest_distances_Å": {"its H to the face's Ru": 1.75}, "its_most_stretched_bond": "H–H, by 15%", "states": {"the surface alone": {"bonded_neighbours_Å": {"Ru80": "9 Ru at 2.54 to 2.72"}, "bader_charges_e": {"Ru80": 0.08}, "work_function_eV": 3.82, "d_band_centres_from_the_fermi_level_eV": {"Ru80": -1.78}, "dipole_e_Å": 1.12}, "the free molecule": {"bonded_neighbours_Å": {"H153": "H154 0.74", "H154": "H153 0.74"}, "bader_charges_e": {"H153": 0.0, "H154": 0.0}, "homo_lumo_gap_eV": {"r²SCAN+rVV10": 10.91}}, "the bound molecule": {"bonded_neighbours_Å": {"Ru80": "H154 1.75, H153 1.76, 9 Ru at 2.55 to 2.74", "H153": "H154 0.85, Ru80 1.76", "H154": "H153 0.85, Ru80 1.75"}, "bader_charges_e": {"Ru80": 0.07, "H153": -0.01, "H154": 0.0, "sum over the atoms from the gas": 0.0}, "work_function_eV": 3.79, "dipole_e_Å": 1.14}}, "vibrations": {"method": "r²SCAN+rVV10, harmonic, with imaginary wavenumbers written as negative", "moving_atoms": "H2", "zero_point_energy_less_the_reactants_eV": 0.14, "wavenumbers_per_cm": [2861, 1657, 898, 608, 353, 287]}, "positions_Å": "Ru80 14.86 0.74 12.27; H153 15.24 0.21 13.91; H154 14.49 0.61 13.98"}, "reactions": [{"sort": "the group's replacement by the co-reactant", "equation": "C₇H₅O* + H₂ → benzaldehyde + H*", "reacting_bonds": {"where_the_path's_search_began": "at a Ru atom bonded to nine Ru, for the first molecule that was tried", "bonds_to_form": ["H154–C115"], "bonds_to_break": ["H153–H154"], "pairs_that_the_search_drew_together": ["H153–Ru80"], "bonds_free_to_break_or_stay": ["O114–Ru96", "C115–Ru76", "C115–Ru96", "C115–Ru97", "C116–Ru97", "C117–Ru97", "C118–Ru98", "C119–Ru98", "C120–Ru77", "C121–Ru77"]}, "outcome": "Two saddles were found on the path.", "values": [{"quantity": "barrier, from the bound molecule to the highest saddle"}, {"quantity": "energy of the highest saddle, from the reactants apart", "eV": {"optB88-vdW": 0.12, "rev-vdW-DF2": 0.04, "RPBE": 0.35}}, {"quantity": "largest rise to a saddle on the path itself, between the two states that give it in r²SCAN+rVV10", "definition": "The energy of saddle 2 less that of intermediate 1. It's the path's largest rise from a minimum to a later saddle.", "eV": {"r²SCAN+rVV10": 0.2, "optB88-vdW": 0.17, "rev-vdW-DF2": 0.18, "RPBE": 0.2}, "agreement": "The slab's 3 methods with dispersion span 0.03 eV, or 15% of r²SCAN+rVV10's value."}, {"quantity": "reaction energy with all the products on the surface, from the reactants apart", "eV": {"r²SCAN+rVV10": -0.79, "optB88-vdW": -0.71, "rev-vdW-DF2": -0.7, "RPBE": -0.41}, "agreement": "The slab's 3 methods with dispersion agree on the sign, and span 0.09 eV, or 11% of r²SCAN+rVV10's value. RPBE, without dispersion, has the same sign as r²SCAN+rVV10."}, {"quantity": "reaction energy with the by-product in the gas, from the reactants apart", "eV": {"r²SCAN+rVV10": 2.53, "optB88-vdW": 1.95, "rev-vdW-DF2": 2.18, "RPBE": -0.31}, "agreement": "The slab's 3 methods with dispersion agree on the sign, and span 0.58 eV, or 23% of r²SCAN+rVV10's value. RPBE, without dispersion, has the opposite sign to r²SCAN+rVV10."}, {"quantity": "desorption energy of the by-product, which includes the surface's relaxation afterwards, with no barrier searched for"}], "states": [{"state": "the path's start", "is": "a minimum", "energy_eV": -0.15, "lengths_Å": {"H154–C115": 2.58, "H153–H154": 0.85, "H153–Ru80": 1.76, "O114–Ru96": 2.13, "C115–Ru76": 2.06, "C115–Ru96": 2.41, "C115–Ru97": 2.37, "C116–Ru97": 2.22, "C117–Ru97": 2.23, "C118–Ru98": 2.3, "C119–Ru98": 2.21, "C120–Ru77": 2.38, "C121–Ru77": 2.19}, "bonded_neighbours_Å": {"Ru76": "C115 2.06, 9 Ru at 2.59 to 2.77", "Ru77": "C121 2.19, C120 2.38, 9 Ru at 2.62 to 2.77", "Ru80": "H154 1.75, H153 1.76, 9 Ru at 2.55 to 2.74", "Ru96": "O114 2.13, C115 2.41, 9 Ru at 2.57 to 2.75", "Ru97": "C116 2.22, C117 2.23, C115 2.37, 9 Ru at 2.62 to 2.75", "Ru98": "C119 2.21, C118 2.30, 9 Ru at 2.67 to 2.75", "O114": "C115 1.29, Ru96 2.13", "C115": "O114 1.29, C116 1.46, Ru76 2.06, Ru97 2.37, Ru96 2.41", "C116": "C117 1.43, C121 1.46, C115 1.46, Ru97 2.22", "C117": "H122 1.08, C116 1.43, C118 1.45, Ru97 2.23", "C118": "H123 1.09, C119 1.42, C117 1.45, Ru98 2.30", "C119": "H124 1.08, C118 1.42, C120 1.45, Ru98 2.21", "C120": "H125 1.09, C121 1.41, C119 1.45, Ru77 2.38", "C121": "H126 1.08, C120 1.41, C116 1.46, Ru77 2.19", "H153": "H154 0.85, Ru80 1.76", "H154": "H153 0.85, Ru80 1.75"}, "bader_charges_e": {"Ru76": 0.17, "Ru77": 0.11, "Ru80": 0.07, "Ru96": 0.24, "Ru97": 0.14, "Ru98": 0.09, "O114": -1.15, "C115": 0.49, "C116": -0.09, "C117": -0.11, "C118": -0.11, "C119": -0.1, "C120": -0.12, "C121": -0.11, "H153": -0.01, "H154": 0.0, "sum over the atoms from the gas": 0.0}, "work_function_eV": 3.79, "dipole_e_Å": 1.14, "other_bonds_since_the_reactants": "Ru80–H154 formed, and Ru100–O140 parted"}, {"state": "saddle 1", "is": "a saddle", "lengths_Å": {"H154–C115": 2.25, "H153–H154": 1.08, "H153–Ru80": 1.66, "O114–Ru96": 2.13, "C115–Ru76": 2.06, "C115–Ru96": 2.42, "C115–Ru97": 2.33, "C116–Ru97": 2.22, "C117–Ru97": 2.24, "C118–Ru98": 2.29, "C119–Ru98": 2.22, "C120–Ru77": 2.39, "C121–Ru77": 2.19}, "angles_deg": {"H153–H154–C115": 117, "Ru76–C115–H154": 59, "Ru96–C115–H154": 71, "Ru97–C115–H154": 128}, "imaginary_wavenumber_per_cm": 655, "bonded_neighbours_Å": {"Ru76": "C115 2.06, 9 Ru at 2.62 to 2.77", "Ru77": "C121 2.19, C120 2.39, 9 Ru at 2.62 to 2.77", "Ru80": "H153 1.66, H154 1.67, 9 Ru at 2.54 to 2.75", "Ru96": "O114 2.13, C115 2.42, 9 Ru at 2.58 to 2.76", "Ru97": "C116 2.22, C117 2.24, C115 2.33, 9 Ru at 2.63 to 2.76", "Ru98": "C119 2.22, C118 2.29, 9 Ru at 2.66 to 2.76", "O114": "C115 1.29, Ru96 2.13", "C115": "O114 1.29, C116 1.46, Ru76 2.06, Ru97 2.33, Ru96 2.42", "C116": "C117 1.43, C121 1.46, C115 1.46, Ru97 2.22", "C117": "H122 1.08, C116 1.43, C118 1.45, Ru97 2.24", "C118": "H123 1.09, C119 1.42, C117 1.45, Ru98 2.29", "C119": "H124 1.08, C118 1.42, C120 1.45, Ru98 2.22", "C120": "H125 1.09, C121 1.41, C119 1.45, Ru77 2.39", "C121": "H126 1.08, C120 1.41, C116 1.46, Ru77 2.19", "H153": "Ru80 1.66", "H154": "Ru80 1.67"}, "bader_charges_e": {"Ru76": 0.17, "Ru77": 0.11, "Ru96": 0.25, "Ru97": 0.14, "Ru98": 0.09, "O114": -1.15, "C115": 0.5, "C116": -0.09, "C117": -0.11, "C118": -0.11, "C119": -0.1, "C120": -0.12, "C121": -0.11, "H153": -0.09, "H154": -0.01}, "work_function_eV": 3.81, "dipole_e_Å": 1.13, "other_bonds_since_the_reactants": "Ru100–O140 parted"}, {"state": "intermediate 1", "is": "a minimum", "energy_eV": -0.52, "lengths_Å": {"H154–C115": 2.45, "H153–H154": 2.71, "H153–Ru80": 1.76, "O114–Ru96": 2.14, "C115–Ru76": 2.05, "C115–Ru96": 2.41, "C115–Ru97": 2.33, "C116–Ru97": 2.22, "C117–Ru97": 2.24, "C118–Ru98": 2.29, "C119–Ru98": 2.21, "C120–Ru77": 2.39, "C121–Ru77": 2.19}, "bonded_neighbours_Å": {"Ru76": "H154 1.73, C115 2.05, 9 Ru at 2.59 to 2.79", "Ru77": "C121 2.19, C120 2.39, 9 Ru at 2.63 to 2.76", "Ru80": "H153 1.76, H154 1.87, 9 Ru at 2.53 to 2.77", "Ru96": "O114 2.14, C115 2.41, 9 Ru at 2.57 to 2.75", "Ru97": "C116 2.22, C117 2.24, C115 2.33, 9 Ru at 2.64 to 2.75", "Ru98": "C119 2.21, C118 2.29, 9 Ru at 2.66 to 2.76", "O114": "C115 1.29, Ru96 2.14", "C115": "O114 1.29, C116 1.46, Ru76 2.05, Ru97 2.33, Ru96 2.41", "C116": "C117 1.43, C121 1.46, C115 1.46, Ru97 2.22", "C117": "H122 1.08, C116 1.43, C118 1.45, Ru97 2.24", "C118": "H123 1.09, C119 1.42, C117 1.45, Ru98 2.29", "C119": "H124 1.08, C118 1.42, C120 1.45, Ru98 2.21", "C120": "H125 1.09, C121 1.41, C119 1.45, Ru77 2.39", "C121": "H126 1.08, C120 1.41, C116 1.46, Ru77 2.19", "H153": "Ru80 1.76, Ru100 1.85", "H154": "Ru76 1.73, Ru80 1.87, Ru85 1.89"}, "bader_charges_e": {"Ru76": 0.2, "Ru77": 0.1, "Ru80": 0.15, "Ru96": 0.26, "Ru97": 0.14, "Ru98": 0.1, "O114": -1.15, "C115": 0.54, "C116": -0.09, "C117": -0.11, "C118": -0.11, "C119": -0.1, "C120": -0.11, "C121": -0.11, "H153": -0.23, "H154": -0.2}, "work_function_eV": 3.84, "dipole_e_Å": 1.11, "other_bonds_since_the_reactants": "Ru76–H154, Ru80–H154, Ru85–H154 and Ru100–H153 formed, and Ru100–O140 and Ru100–C141 parted"}, {"state": "saddle 2", "is": "a saddle", "energy_eV": -0.32, "lengths_Å": {"H154–C115": 1.67, "H153–H154": 3.51, "H153–Ru80": 1.79, "O114–Ru96": 2.14, "C115–Ru76": 2.09, "C115–Ru96": 2.41, "C115–Ru97": 2.3, "C116–Ru97": 2.21, "C117–Ru97": 2.23, "C118–Ru98": 2.29, "C119–Ru98": 2.21, "C120–Ru77": 2.41, "C121–Ru77": 2.18}, "angles_deg": {"H153–H154–C115": 72, "Ru76–C115–H154": 50, "Ru96–C115–H154": 109, "Ru97–C115–H154": 122}, "imaginary_wavenumber_per_cm": 533, "bonded_neighbours_Å": {"Ru76": "H154 1.62, C115 2.09, 9 Ru at 2.62 to 2.77", "Ru77": "C121 2.18, C120 2.41, 9 Ru at 2.62 to 2.76", "Ru80": "H153 1.79, 9 Ru at 2.55 to 2.72", "Ru96": "O114 2.14, C115 2.41, 9 Ru at 2.56 to 2.75", "Ru97": "C116 2.21, C117 2.23, C115 2.30, 9 Ru at 2.63 to 2.77", "Ru98": "C119 2.21, C118 2.29, 9 Ru at 2.66 to 2.76", "O114": "C115 1.28, Ru96 2.14", "C115": "O114 1.28, C116 1.46, Ru76 2.09, Ru97 2.30, Ru96 2.41", "C116": "C117 1.43, C115 1.46, C121 1.46, Ru97 2.21", "C117": "H122 1.08, C116 1.43, C118 1.45, Ru97 2.23", "C118": "H123 1.09, C119 1.42, C117 1.45, Ru98 2.29", "C119": "H124 1.08, C118 1.42, C120 1.44, Ru98 2.21", "C120": "H125 1.09, C121 1.41, C119 1.44, Ru77 2.41", "C121": "H126 1.08, C120 1.41, C116 1.46, Ru77 2.18", "H153": "Ru80 1.79, Ru100 1.80", "H154": "Ru76 1.62"}, "bader_charges_e": {"Ru76": 0.14, "Ru77": 0.11, "Ru80": 0.12, "Ru96": 0.25, "Ru97": 0.14, "Ru98": 0.1, "O114": -1.15, "C115": 0.59, "C117": -0.11, "C118": -0.11, "C119": -0.1, "C120": -0.11, "C121": -0.11, "H153": -0.24, "H154": -0.07}, "work_function_eV": 3.84, "dipole_e_Å": 1.11, "other_bonds_since_the_reactants": "Ru100–H153 formed, and Ru100–O140 and Ru100–C141 parted"}, {"state": "the path's end", "is": "a minimum", "energy_eV": -0.79, "lengths_Å": {"H154–C115": 1.09, "H153–H154": 3.48, "H153–Ru80": 1.79, "O114–Ru96": 2.06, "C115–Ru76": 2.23, "C115–Ru96": 2.73, "C115–Ru97": 3.02, "C116–Ru97": 2.44, "C117–Ru97": 2.16, "C118–Ru98": 2.34, "C119–Ru98": 2.19, "C120–Ru77": 2.35, "C121–Ru77": 2.19}, "bonded_neighbours_Å": {"Ru76": "C115 2.23, 9 Ru at 2.58 to 2.75", "Ru77": "C121 2.19, C120 2.35, 9 Ru at 2.63 to 2.75", "Ru80": "H153 1.79, 9 Ru at 2.54 to 2.72", "Ru96": "O114 2.06, 9 Ru at 2.59 to 2.75", "Ru97": "C117 2.16, C116 2.44, 9 Ru at 2.53 to 2.75", "Ru98": "C119 2.19, C118 2.34, 9 Ru at 2.66 to 2.74", "O114": "C115 1.35, Ru96 2.06", "C115": "H154 1.09, O114 1.35, C116 1.46, Ru76 2.23", "C116": "C117 1.43, C121 1.45, C115 1.46, Ru97 2.44", "C117": "H122 1.08, C116 1.43, C118 1.45, Ru97 2.16", "C118": "H123 1.09, C119 1.42, C117 1.45, Ru98 2.34", "C119": "H124 1.08, C118 1.42, C120 1.45, Ru98 2.19", "C120": "H125 1.09, C121 1.42, C119 1.45, Ru77 2.35", "C121": "H126 1.08, C120 1.42, C116 1.45, Ru77 2.19", "H153": "Ru100 1.79, Ru80 1.79", "H154": "C115 1.09"}, "bader_charges_e": {"Ru76": 0.11, "Ru77": 0.1, "Ru80": 0.12, "Ru96": 0.29, "Ru97": 0.13, "Ru98": 0.09, "O114": -1.11, "C115": 0.55, "C116": -0.1, "C117": -0.12, "C118": -0.12, "C119": -0.1, "C120": -0.12, "C121": -0.12, "H153": -0.24, "H154": 0.02}, "work_function_eV": 3.83, "dipole_e_Å": 1.12, "other_bonds_since_the_reactants": "Ru100–H153 formed, and Ru100–O140 and Ru100–C141 parted"}, {"state": "the surface after the step", "is": "a minimum", "lengths_Å": {"H153–Ru80": 1.89}, "bonded_neighbours_Å": {"Ru76": "9 Ru at 2.54 to 2.75", "Ru77": "9 Ru at 2.56 to 2.69", "Ru80": "H153 1.89, 9 Ru at 2.56 to 2.74", "Ru96": "H153 1.89, 9 Ru at 2.57 to 2.72", "Ru97": "9 Ru at 2.56 to 2.69", "Ru98": "9 Ru at 2.57 to 2.72", "H153": "Ru80 1.89, Ru96 1.89, Ru100 1.93"}, "bader_charges_e": {"Ru76": -0.02, "Ru77": -0.05, "Ru80": 0.09, "Ru96": 0.02, "Ru98": -0.07, "H153": -0.29}, "work_function_eV": 4.04, "dipole_e_Å": 0.96, "other_bonds_since_the_reactants": "Ru96–H153 and Ru100–H153 formed, and Ru100–O140 and Ru100–C141 parted"}, {"state": "the leaving gas", "is": "a molecule of C₇H₆O", "lengths_Å": {"H154–C115": 1.11}, "bonded_neighbours_Å": {"O114": "C115 1.21", "C115": "H154 1.11, O114 1.21, C116 1.47", "C116": "C121 1.39, C117 1.40, C115 1.47", "C117": "H122 1.08, C118 1.38, C116 1.40", "C118": "H123 1.08, C117 1.38, C119 1.39", "C119": "H124 1.08, C120 1.39, C118 1.39", "C120": "H125 1.08, C121 1.39, C119 1.39", "C121": "H126 1.09, C120 1.39, C116 1.39", "H154": "C115 1.11"}, "bader_charges_e": {"O114": -1.16, "C115": 1.07, "C116": -0.03, "C117": 0.0, "C118": 0.0, "C119": -0.01, "C120": 0.0, "C121": -0.02, "H154": 0.0}, "homo_lumo_gap_eV": {"r²SCAN+rVV10": 3.49}}], "vibrations_at_its_top": {"method": "r²SCAN+rVV10, harmonic, with imaginary wavenumbers written as negative", "moving_atoms": "C7H7O", "zero_point_energy_less_the_reactants_eV": 0.09, "wavenumbers_per_cm": [3211, 3164, 3147, 3142, 3128, 1947, 1851, 1470, 1444, 1410, 1382, 1366, 1331, 1262, 1153, 1151, 1122, 1005, 988, 938, 887, 873, 829, 813, 798, 780, 722, 642, 629, 626, 576, 521, 513, 491, 449, 440, 379, 353, 306, 282, 268, 183, 140, 105, -658]}, "positions_Å": {"saddle 1": "Ru76 12.17 0.78 12.36; Ru77 9.41 0.79 12.37; Ru80 14.87 0.73 12.26; Ru96 13.51 -1.57 12.30; Ru97 10.75 -1.57 12.40; Ru98 8.06 -1.61 12.44; O114 13.06 -1.30 14.36; C115 12.11 -0.52 13.97; C116 10.73 -0.67 14.42; C117 10.18 -1.99 14.52; C118 8.73 -2.13 14.56; C119 7.90 -0.97 14.56; C120 8.48 0.35 14.52; C121 9.88 0.52 14.48; H122 10.80 -2.80 14.89; H123 8.32 -3.05 14.95; H124 6.90 -1.06 14.93; H125 7.86 1.18 14.84; H126 10.34 1.44 14.83; H153 14.87 0.37 13.88; H154 13.91 0.79 13.62", "the surface after the step": "Ru76 12.11 0.74 12.28; Ru77 9.44 0.77 12.30; Ru80 14.82 0.76 12.30; Ru96 13.47 -1.52 12.31; Ru97 10.78 -1.55 12.30; Ru98 8.11 -1.57 12.30; Ru100 16.17 -1.56 12.30; H153 14.80 -0.77 13.41"}}], "rates": {"about": "Rates are by transition-state theory, from each named method's energies on r²SCAN+rVV10's structures, with a value for each temperature. The spread is the range of the methods' logarithms. rev-vdW-DF2 and optB88-vdW are close kin, so their agreement shows little. Gases are ideal, with their translation, rigid rotation, symmetry number and spin. Calculated vibrations are r²SCAN+rVV10's harmonic ones, of the whole molecule and of the surface's light atoms that it engages. A small imaginary one counts as real, and any under 50 cm⁻¹ is raised to that. Every site is taken to cover 0.2 nm², to match the calculated one, to ignore its neighbours and to trap each molecule that strikes it while it's empty. Desorption follows from that by detailed balance. “At once” marks a constant over kT/h, about 10¹³ s⁻¹, where this theory fails and no spread is given. A reaction's rate is how fast an unreacted site is converted for good, if that were its only reaction. A layer's group that leaves as a molecule counts as lost only once it's in the gas. The rate includes the wait for a molecule, so it can't exceed the collisions, and methods that all reach that limit may still differ on the barrier. Tunnelling, other conformers and a weakly bound molecule's free gliding are left out, so the spread isn't the whole error. These are single steps on an ideal face, and not rates of growth.", "celsius": [150, 250, 350, 450], "gas_pressure_Pa": 10, "log10_collisions_with_a_site_per_second": [5.3, 5.2, 5.2, 5.1], "the_whole_molecule": {"vibrations": "calculated", "entropy_of_adsorption_J_per_mol_K_at_250_C_and_1_bar": -119, "desorption": {"log10_rate_constant_per_second": {"r²SCAN+rVV10": ["at once", "at once", "at once", "at once"], "rev-vdW-DF2": ["at once", "at once", "at once", "at once"], "optB88-vdW": ["at once", "at once", "at once", "at once"]}}, "log10_share_of_sites_taken_if_it_did_not_react": {"r²SCAN+rVV10": [-9.2, -9.4, -9.6, -9.6], "rev-vdW-DF2": [-10.6, -10.5, -10.5, -10.4], "optB88-vdW": [-11.0, -10.9, -10.8, -10.7], "spread": [1.8, 1.5, 1.2, 1.1]}}, "reactions": [{"equation": "C₇H₅O* + H₂ → benzaldehyde + H*", "vibrations": "calculated", "over_its_transition_state_from_the_bound_molecule": {"log10_prefactor_per_second_at_250_C": 12.7, "arrhenius_activation_energy_eV_at_250_C": {"r²SCAN+rVV10": 0.03, "rev-vdW-DF2": 0.04}, "log10_rate_constant_per_second": {"r²SCAN+rVV10": [12.4, 12.4, 12.5, 12.5], "rev-vdW-DF2": [12.2, 12.3, 12.4, 12.4], "optB88-vdW": [11.8, 11.9, 12.1, 12.1], "spread": [0.6, 0.5, 0.4, 0.4]}}, "desorption_of_its_by_product": {"log10_prefactor_per_second_at_250_C": 20.0, "arrhenius_activation_energy_eV_at_250_C": {"r²SCAN+rVV10": 3.29, "rev-vdW-DF2": 2.85, "optB88-vdW": 2.63}, "log10_rate_constant_per_second": {"r²SCAN+rVV10": [-19.2, -11.7, -6.6, -3.0], "rev-vdW-DF2": [-14.0, -7.5, -3.1, 0.1], "optB88-vdW": [-11.4, -5.3, -1.3, 1.6], "spread": [7.8, 6.4, 5.3, 4.6]}}, "log10_chance_that_a_colliding_molecule_reacts_before_it_leaves": {"r²SCAN+rVV10": [-27.1, -21.1, -17.0, -14.1], "rev-vdW-DF2": [-23.0, -17.7, -14.2, -11.7], "optB88-vdW": [-20.2, -15.5, -12.4, -10.1], "spread": [6.9, 5.6, 4.6, 4.0]}, "log10_rate_per_site_per_second": {"r²SCAN+rVV10": [-21.8, -15.9, -11.9, -9.0], "rev-vdW-DF2": [-17.7, -12.5, -9.1, -6.6], "optB88-vdW": [-14.9, -10.3, -7.2, -5.0], "spread": [6.9, 5.6, 4.7, 4.0]}}]}, "notes_on_the_results": {"doubts": ["The layer is crowded, in that its weakest molecule gains 1.9 eV less than a lone one in r²SCAN+rVV10. Any one molecule's loss can relieve that, so a fast loss may only thin the layer.", "The face has rearranged under the bound molecule, in that 1 of its Ru–O bonds parted. The binding includes that, and no barrier to it was searched for."]}, "run_times": ["r²SCAN+rVV10 relaxation, with the learned potential PET-MAD choosing the steps, 10 runs (140 to 154 atoms): 273 to 2,209 s each on 16 vCPUs (AMD EPYC, Intel Xeon).", "r²SCAN+rVV10 single point, with a search for lower electronic states, 18 runs (140 to 154 atoms): 1,691 to 6,329 s each on 16 vCPUs (AMD EPYC, Intel Xeon).", "r²SCAN+rVV10 relaxation of a molecule in the DFT code, with the learned potential PET-MAD choosing the steps, 3 runs (2 to 14 atoms): 13 to 84 s each on 8 vCPUs (AMD EPYC, Intel Xeon).", "r²SCAN+rVV10 single point of a molecule in the DFT code, with a search for lower electronic states, 3 runs (2 to 14 atoms): 18 to 78 s each on 8 vCPUs (AMD EPYC, Intel Xeon).", "search for the step's paths with the learned potential PET-MAD and D3(BJ) (154 atoms): 5,128 s on 32 vCPUs (Intel Xeon).", "r²SCAN+rVV10 search for saddles and their ends in the DFT code, with the learned potential PET-MAD choosing the steps, 3 runs (154 atoms): 3,469 to 24,020 s each on 16 vCPUs (AMD EPYC, Intel Xeon).", "r²SCAN+rVV10 search for saddles and their ends in the DFT code, with the learned potential PET-MAD choosing the steps (154 atoms): 213 s on one H100.", "anneals by molecular dynamics, and relaxations with a learned potential, and not DFT, 2 runs (140 atoms): 57 to 60 s each on one shared H100.", "rev-vdW-DF2 single point, with a search for lower electronic states, 2 runs (140 to 152 atoms): 1,025 to 2,755 s each on 16 vCPUs (AMD EPYC, Intel Xeon).", "optB88-vdW single point, with a search for lower electronic states, 2 runs (140 to 152 atoms): 779 to 804 s each on 16 vCPUs (AMD EPYC).", "RPBE single point, with a search for lower electronic states, 2 runs (140 to 152 atoms): 892 to 2,383 s each on 16 vCPUs (AMD EPYC, Intel Xeon).", "rev-vdW-DF2 single point of a molecule in the DFT code, with a search for lower electronic states, 3 runs (2 to 14 atoms): 10 to 78 s each on 8 vCPUs (AMD EPYC, Intel Xeon).", "optB88-vdW single point of a molecule in the DFT code, with a search for lower electronic states, 3 runs (2 to 14 atoms): 10 to 87 s each on 8 vCPUs (AMD EPYC, Intel Xeon).", "RPBE single point of a molecule in the DFT code, with a search for lower electronic states, 3 runs (2 to 14 atoms): 6 to 47 s each on 8 vCPUs (AMD EPYC, Intel Xeon).", "rev-vdW-DF2 single points on 4 structures in the DFT code, with a search for lower electronic states (154 atoms): 11,009 s on 16 vCPUs (Intel Xeon).", "optB88-vdW single points on 4 structures in the DFT code, with a search for lower electronic states (154 atoms): 4,182 s on 16 vCPUs (AMD EPYC).", "RPBE single points on 4 structures in the DFT code, with a search for lower electronic states (154 atoms): 2,753 s on 16 vCPUs (AMD EPYC).", "rev-vdW-DF2 single points on 6 structures in the DFT code, with a search for lower electronic states (154 atoms): 9,343 s on 16 vCPUs (Intel Xeon).", "optB88-vdW single points on 6 structures in the DFT code, with a search for lower electronic states (154 atoms): 8,910 s on 16 vCPUs (Intel Xeon).", "RPBE single points on 6 structures in the DFT code, with a search for lower electronic states (154 atoms): 17,100 s on 16 vCPUs (Intel Xeon).", "r²SCAN+rVV10 force constants by finite differences in the DFT code, 8 runs (140 to 154 atoms): 1,371 to 16,831 s each on 16 vCPUs (AMD EPYC, Intel Xeon).", "r²SCAN+rVV10 force constants by finite differences in the DFT code, 2 runs (2 to 14 atoms): 25 to 782 s each on 8 vCPUs (AMD EPYC, Intel Xeon)."]}